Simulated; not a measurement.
{"formula": "RbCO2N5", "space_group": "Cc", "property": "band gap", "method": {"name": "HSE06, without phonons or spin–orbit coupling, but for the values that name the coupling", "program": "dft"}, "notes": ["Coordinates of k are in the reciprocal axes of the conventional cell."], "structure": {"cell": {"a": 12.038, "b": 5.159, "c": 8.805, "beta": 93.95}, "sites": [["Rb", "4a", 0, 0.0562, 0], ["C", "4a", 0.2489, 0.263, 0.7807], ["O", "4a", 0.2253, 0.0967, 0.4252], ["O", "4a", 0.3926, 0.0491, 0.9061], ["N", "4a", 0.1396, 0.4981, 0.1514], ["N", "4a", 0.1413, 0.2935, 0.7396], ["N", "4a", 0.2429, 0.4096, 0.1416], ["N", "4a", 0.2911, 0.0585, 0.8769], ["N", "4a", 0.314, 0.4417, 0.7235]], "relaxed_in": "r²SCAN", "starting_structure": "a measured one from the Crystallography Open Database"}, "values": {"band_gap_eV": 4.27, "gap_type": "direct", "valence_top_at": "zone-boundary point k = (1, 0, 0)", "conduction_bottom_at": "zone-boundary point k = (1, 0, 0)", "least_direct_gap_eV": 4.27, "band_gap_with_spin_orbit_eV": 4.27}, "ground_state": {"method": "r²SCAN", "program": "dft", "energy_above_hull_meV_per_atom": 626, "band_gap_eV": 3.25, "magnetic_order": "none"}, "notes_on_the_results": {"notes": ["Spin–orbit coupling doesn't change the gap in r²SCAN on this structure, and so is taken not to change HSE06's."], "on_the_method": {"known_error": "In our tests on crystals other than halides to which it gave 4 to 6 eV, HSE06 missed 14 measured band gaps by 0.4 eV on average, nearly always too narrow, and 28 edges of absorption by as much, either way."}}, "run_times": {"this_property": ["HSE06 single point with band energies (18 atoms, 30 k-points, bands at 6 k-points): 22 s on 16 vCPUs (AMD EPYC).", "r²SCAN+SOC single point with band energies (18 atoms, 30 k-points, with a search for the band edges over many further k-points): 54 s on 16 vCPUs (AMD EPYC).", "Together these used 20 vCPU-minutes.", "Of these, the runs added for a study of the band edges with spin–orbit coupling (methods run: r²SCAN+SOC) used 14 vCPU-minutes.", "A calculation may also rest on runs that weren't added for it."]}}